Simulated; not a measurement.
{"formula": "Sr2SnO4", "space_group": "I4/mmm", "property": "point defect", "of": {"defect": "interstitial O"}, "method": {"name": "HSE06 supercell at one k-point, with the atoms held where r²SCAN left them after a search in PBEsol, and corrected for its size", "program": "VASP 6.6.1, with our DFT code for the band gap and the permittivities, and pydefect 0.10.1 for the correction", "known_error": "This sort of defect wasn't checked systematically, but donors' levels deeper than 0.1 eV were 0.3 eV from measured ones on average, and anion vacancies' 0.5 eV."}, "notes": ["Charges from +2 to −2 were calculated, in a supercell of 63 atoms whose images lie 10.7 Å apart. There, at one mean-value k-point, away from Γ, VASP relaxed 16 defect structures with PBEsol, and then, with r²SCAN, the best at each charge that the defect held. A relaxation stops, often at its first step in the second functional, once it is predicted to gain under 4 meV more in the first or 8 meV in the second, and that gain is counted. One that runs out of steps may have up to 50 meV left. The size correction (after Kumagai and Oba) uses a static permittivity of 12 to 28 by axis.", "VASP then ran HSE06 on four of the defect's structures and on the perfect cell, with the atoms held. Those are the states that were stable in r²SCAN or might become so, and the hybrid hasn't tested any other charge. The valence-band top is the perfect cell's highest level, moved by r²SCAN's step from its k-point to the true top, and the gap of 4.5 eV is HSE06's by our DFT code. These values leave out spin–orbit coupling, which hardly changes the ground state's gap.", "Each charge's spin was chosen in PBEsol, at a k-point that splits degenerate levels, so a higher one may be the true one. Only its likeliest places were calculated, so a lower one may have been missed. Only the nearest neighbours are listed, so longer bonds may be left out.", "The remaining notes are on the crystal's structure and ground state.", "The gap in r²SCAN is typically 20 to 30% too narrow, by our tests."], "caution": "Some of these results are doubtful; see the notes after them.", "structure": {"cell": {"a": 4.057, "c": 12.622}, "sites": [["Sr", "4e", 0, 0, 0.3537], ["Sn", "2a", 0, 0, 0], ["O", "4c", 0, 0.5, 0], ["O", "4e", 0, 0, 0.1633]], "relaxed_in": "r²SCAN", "starting_structure": "a calculated one from the Materials Project"}, "values": {"host_band_gap_eV": 4.51, "stable_charges": [1, 0, -2], "transition_levels": [{"charges": "+1/0", "above_valence_band_eV": 0.65, "below_conduction_band_eV": 3.85}, {"charges": "0/-2", "above_valence_band_eV": 2.58, "below_conduction_band_eV": 1.93}]}, "ground_state": {"method": "r²SCAN", "program": "our DFT code", "energy_above_hull_meV_per_atom": 6, "magnetic_order": "none"}, "notes_on_the_results": {"notes": ["As the Fermi level rises through the gap, the defect's charge goes from +1 to 0, then −2. (+1/0) lies 0.65 eV above the valence-band top and 3.85 eV below the conduction-band bottom. (0/−2) lies 2.58 eV above the valence-band top and 1.93 eV below the conduction-band bottom. It takes more than one electron at once (negative U), and there the charge −1 lies 0.31 eV higher.", "Counting from the valence-band top, the study from r²SCAN's energies, in the same gap, has (+1/0) at 0.88 eV; (0/−2) at 2.53 eV.", "At a charge of −2, it has 4 Sr at 2.32 Å. At a charge of 0, it has 1 O at 1.52 Å. At a charge of +1, with one unpaired electron and 79% of the atoms' spin on two O, it has 1 O at 1.41 Å.", "At a charge of +1, HSE06 leaves a force of 2.3 eV/Å, net of any in the perfect cell, on an atom, so that state might gain up to some tenths of an eV by relaxing.", "HSE06 often makes so wide a gap too narrow, by a few tenths of an eV or, in the widest, by over 2 eV, so levels may lie further from one edge or both than is given, and one just inside the true gap may be missed.", "The remaining notes are on the crystal's structure and ground state.", "The crystal lies 6 meV per atom above another structure of this formula, one from the Materials Project in space group P4_2/ncm."]}, "run_times": {"this_property": ["Our DFT code, r²SCAN single point (7 atoms, 100 k-points): 3 s on 4 vCPUs (AMD EPYC).", "Our DFT code, HSE06 single point with band energies (7 atoms, 75 k-points, bands at 2 k-points): 16 s on 16 vCPUs (AMD EPYC).", "Our DFT code, r²SCAN single point with band energies (7 atoms, 243 k-points, bands at 4 k-points): 4 s on 4 vCPUs (AMD EPYC).", "Our DFT code, r²SCAN DFPT Γ-point phonons, permittivity and Born charges with their ground state (7 atoms, 100 k-points, further k-points of its own for the field's response): 16 s on 4 vCPUs (AMD EPYC).", "pydefect, finite-size charge corrections, 18 runs: 2 to 4 s each on 4 vCPUs (AMD EPYC), summing to 46 s.", "Its runs, timed or not, include those on the perfect crystal, and the semilocal search for the defect's structures."]}}